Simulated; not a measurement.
{"formula": "Tl5LaS4", "space_group": "C2/m", "property": "effective masses", "method": {"name": "r²SCAN+rVV10 without spin–orbit coupling or phonons, as the bare bands' conductivity masses, averaged over each edge's carriers at 300 K", "program": "The DFT code and BoltzTraP2 26.3.1", "known_error": "In our tests against HSE06 with spin–orbit coupling, r²SCAN's mean masses were 8% off for the electrons of 12 semiconductors and 13% off for the holes of nine, which were mostly too light."}, "notes": ["A carrier's mass is the harmonic mean over directions.", "The distance to the next band is the least at one k-point, among the states within 0.1 eV of the edge.", "Spin–orbit coupling on its heavy atoms can change the masses markedly.", "Coordinates of k are in the reciprocal axes of the conventional cell.", "The remaining notes are on the crystal's structure and ground state.", "Without spin–orbit coupling, a narrow gap in r²SCAN+rVV10 of a compound of Sb, Te, Hg or Tl can be too wide as well as too narrow.", "With spin–orbit coupling a gap in r²SCAN+rVV10 is usually too narrow, so it needn't be nearer the real one than the gap without."], "structure": {"cell": {"a": 18.233, "b": 4.233, "c": 8.297, "beta": 113.67}, "sites": [["Tl", "2a", 0, 0, 0], ["Tl", "4i", 0.2984, 0, 0.1903], ["Tl", "4i", 0.3466, 0, 0.71], ["La", "2c", 0, 0, 0.5], ["S", "4i", 0.1639, 0, 0.5377], ["S", "4i", 0.4603, 0, 0.2416]], "relaxed_in": "r²SCAN+rVV10", "starting_structure": "a calculated one from the Alexandria database"}, "values": {"electron_mass_mₑ": 0.37, "electron_masses_by_direction_mₑ": {"along b": 0.27, "at 20° from the normal to the ab plane": 0.28, "at 20° from a": 1.1}, "electron_density_of_states_mass_mₑ": 1.1, "effective_density_of_conduction_states_at_300_K_per_cm3": 2.7e+19, "conduction_bottom_at": "near k = (0.67, 0.43, −0.19)", "distance_to_the_next_conduction_band_eV": 0.95, "hole_mass_mₑ": 0.38, "hole_masses_by_direction_mₑ": {"along b": 0.25, "at 7° from the normal to the ab plane": 0.31, "at 7° from a": 1.8}, "hole_density_of_states_mass_mₑ": 0.49, "effective_density_of_valence_states_at_300_K_per_cm3": 8.5e+18, "valence_top_at": "zone-boundary point k = (1, 0, −0.5)", "distance_to_the_next_valence_band_eV": 0.5}, "ground_state": {"method": "r²SCAN+rVV10", "program": "dft", "energy_above_hull_meV_per_atom": 17, "magnetic_order": "none"}, "run_times": {"this_property": ["r²SCAN+rVV10 single point with band energies, 6 runs (10 atoms, 80 k-points): from 4 s (bands at 58 k-points) to 21 s (bands at 320 k-points) on 16 vCPUs, summing to 81 s.", "r²SCAN+rVV10 single point with band energies (10 atoms, 80 k-points, bands at 1 k-point): 12 s on 4 vCPUs (Intel Xeon).", "BoltzTraP2, band interpolation and Boltzmann transport (10 atoms, 2 bands, 619 irreducible k-points): 28 s on 4 vCPUs (Intel Xeon).", "Together these used 24 vCPU-minutes."]}}